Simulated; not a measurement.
{"formula": "HfNiAl", "space_group": "P-62m", "property": "phonon-limited electrical resistivity", "method": {"name": "An attempt at harmonic phonons and their coupling to the electrons by linear response in PBEsol, with spin–orbit coupling", "program": "dft", "known_error": "In our tests on 16 heavy metals it gave 0.6 to 1.3 times the measured resistivities, and typically 0.85 times."}, "notes": ["The second relaxation has no spin–orbit coupling.", "It's in PBEsol since we don't run r²SCAN's linear response with spin–orbit coupling."], "values": {"resistivity_300K_microohm_cm": null}, "structure": {"cell": {"a": 6.837, "c": 3.43}, "sites": [["Hf", "3f", 0.4084, 0, 0], ["Ni", "1a", 0, 0, 0], ["Ni", "2d", "1/3", "2/3", 0.5], ["Al", "3g", 0.7504, 0, 0.5]], "relaxed_in": "r²SCAN", "starting_structure": "a calculated one from the Materials Project"}, "ground_state": {"method": "r²SCAN", "program": "dft", "energy_above_hull_meV_per_atom": 0, "magnetic_order": "none"}, "notes_on_the_results": {"notes": ["No value is given. In PBEsol it has an imaginary harmonic phonon, of 4.7i meV at q = (0.5, 0, 0.5) in the reciprocal axes of the cell that is given. The crystal may distort, or be held by its atoms' own motion, or the functional may be wrong. A mode this small can also come from too few k-points. In that phonon, Ni has 62% of the atoms' mean square displacement, Hf 26% and Al 12%. That displacement is 70% along c and 30% in the plane of a and b. Of the mean square motion between Ni and its nearest neighbours (Al and Hf), 7% is along the bonds and the rest across them. For the linear response, the crystal was first relaxed again in PBEsol, where its volume is 1.2% smaller."]}, "run_times": {"this_property": ["PBEsol single point, 2 runs (9 atoms): 8 s (112 k-points) and 20 s (960 k-points) on 4 vCPUs (AMD EPYC).", "PBEsol relaxation (9 atoms, 396 k-points, 5 steps): 21 s on 4 vCPUs (AMD EPYC).", "PBEsol+SOC DFPT electron–phonon coupling with its ground state, Boltzmann resistivity and Eliashberg equations, stopped early after an imaginary phonon (9 atoms, 128 k-points, 16-point q-mesh): 7.3 min on 60 vCPUs (Intel Xeon).", "Together these used 7.3 vCPU-hours."]}}